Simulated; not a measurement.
{"formula": "TlZnP3O9", "space_group": "Pbcm", "property": "orbital make-up of the electronic states", "method": {"name": "r²SCAN, with Löwdin's projections of the states", "program": "our DFT code", "known_error": "In our tests on 61 crystals, our DFT code and VASP agreed within 0.05 eV on a centre and 1 point on a share nine times in ten, but another choice of orbitals often changes a share by 10 to 60% of itself, and typically moves a centre by 0.1 eV, or by 0.3 for an early metal's d and 0.7 for a metal's p."}, "notes": ["Our DFT code projects the states on free atoms' orbitals, made orthogonal by Löwdin's method, and our own script averages over energy, so counts and shares are approximate.", "A shell's centre is the mean energy of the middle 80% of its filled states, over all its element's atoms, and its marks are the means around their 10% and 90% points. Its count includes its share of the bonds, so a formally empty shell has one too.", "In our tests against measurement (in arXiv:1505.05245 and arXiv:2007.11150), r²SCAN put the d states of Zn and Cd 1.6 to 3.2 eV too high.", "Energies are from the valence-band top, and states are counted down to −12 eV, or −17 for Tl 6s and Zn 3d. A shell may have gaps between its marks, so its centre is a mean and needn't be a level. Weight in a distant band can pull a mark far out, and the centre too.", "The shares of the highest filled and the lowest empty state are means over any states that are degenerate with them. Those within 0.3 eV can differ, since a flatter band nearby can outweigh that state.", "The rest of the states lies in shells that aren't named, such as most elements' outer s, or in no orbital, as between the atoms. Most metals' empty p shells aren't projected on, so their neighbours' counts and shares take in part of that weight.", "These states are calculated without spin–orbit coupling, which would split Tl 6p.", "The remaining notes are on the crystal's structure and ground state.", "The gap in r²SCAN is typically 20 to 30% too narrow, by our tests.", "With spin–orbit coupling a gap in r²SCAN is usually too narrow, so it needn't be nearer the real one than the gap without."], "caution": "Some of these results are doubtful; see the notes after them.", "structure": {"cell": {"a": 5.116, "b": 11.915, "c": 13.086}, "sites": [["Tl", "4d", 0.0399, 0.1234, 0.25], ["Zn", "4a", 0, 0, 0], ["P", "4c", 0.7476, 0.25, 0], ["P", "8e", 0.489, 0.0841, 0.6352], ["O", "4d", 0.4343, 0.8825, 0.25], ["O", "8e", 0.1037, 0.6562, 0.0475], ["O", "8e", 0.203, 0.0618, 0.629], ["O", "8e", 0.3258, 0.4958, 0.5986], ["O", "8e", 0.4526, 0.703, 0.5832]], "relaxed_in": "r²SCAN", "starting_structure": "a measured one from the Crystallography Open Database"}, "values": {"filled_shells": {"Tl 6s": {"electrons_per_atom": 2.0, "centre_eV": -1.81, "lower_mark_eV": -4.7, "upper_mark_eV": -0.1}, "Tl 6p": {"electrons_per_atom": 0.4, "centre_eV": -3.1, "lower_mark_eV": -6.3, "upper_mark_eV": -0.7}, "Zn 3d": {"electrons_per_atom": 10.0, "centre_eV": -3.28, "lower_mark_eV": -5.0, "upper_mark_eV": -1.2}, "P 3p": {"electrons_per_atom": 1.1, "centre_eV": -5.89, "lower_mark_eV": -10.5, "upper_mark_eV": -1.9}, "O 2p": {"electrons_per_atom": 5.0, "centre_eV": -3.16, "lower_mark_eV": -7.4, "upper_mark_eV": -0.6}}, "shares_within_0.3_eV_of_the_valence_band_top_percent": {"O 2p": 66, "Tl 6s": 23, "Zn 3d": 6, "Tl 6p": 1, "P 3p": 1, "the rest": 3}, "shares_within_0.3_eV_of_the_conduction_band_bottom_percent": {"Tl 6p": 87, "O 2p": 6, "the rest": 6}, "shares_of_the_highest_filled_state_percent": {"O 2p": 62, "Tl 6s": 30, "Zn 3d": 4, "Tl 6p": 1, "the rest": 3}, "shares_of_the_lowest_empty_state_percent": {"Tl 6p": 88, "O 2p": 5, "the rest": 7}}, "ground_state": {"method": "r²SCAN", "program": "our DFT code", "energy_above_hull_meV_per_atom": 0, "magnetic_order": "none"}, "notes_on_the_results": {"notes": ["What a shell has below the lowest energy that is counted, as in the 2s bands of N, O and F, is left out, so its count can be short. That limit may run through a band here, so the marks and centres of P 3p may depend on it.", "The remaining notes are on the crystal's structure and ground state.", "The ground state's band edges weren't searched for again with spin–orbit coupling, so its gap with that may be too wide."]}, "run_times": {"this_property": ["Our DFT code, r²SCAN single point with density of states (56 atoms, 45 k-points, 275-point k-mesh for the density of states): 1.8 min on 16 vCPUs (AMD EPYC)."]}}